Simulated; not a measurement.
{"formula": "Rb3VF6", "space_group": "P-1", "property": "refractive index and optical absorption", "method": {"name": "r²SCAN+U by independent particles, moved to HSE06's gap, without excitons, local fields, phonons or spin–orbit coupling", "program": "dft", "known_error": "We have no test on magnets, and in our tests on 54 other crystals with direct gaps over 1.2 eV, it missed the refractive index measured below the gap by 3% on average."}, "notes": ["In a magnet one shift for all transitions is crude, and those within an ion's own shell, which colour many such crystals, are missing.", "The onsets share the error of HSE06's gap. In our tests on 44 magnetic insulators of 3d metals, HSE06 missed the measured gap, mostly an edge of absorption, by 0.7 eV on average, and was usually too wide.", "Coordinates of k are in the reciprocal axes of the conventional cell.", "The remaining notes are on the crystal's structure and ground state.", "In our tests on five chlorides and bromides, the gap in r²SCAN with a U was up to 1.5 eV too narrow. We have tested no fluoride, whose gap may be several eV too narrow.", "r²SCAN+U can choose the wrong magnetic order, or give one to a crystal that really has none."], "caution": "The crystal's structure or ground state is in some doubt; see the notes after the results.", "structure": {"cell": {"a": 6.269, "b": 6.482, "c": 6.263, "alpha": 89.79, "beta": 119.73, "gamma": 118.41}, "sites": [["Rb", "1a", 0, 0, 0], ["Rb", "2i", 0.5032, 0.2675, 0.7531], ["V", "1g", 0, 0.5, 0.5], ["F", "2i", 0.0174, 0.3578, 0.7777], ["F", "2i", 0.0612, 0.7871, 0.6803], ["F", "2i", 0.4249, 0.6647, 0.6758]], "relaxed_in": "r²SCAN+U (U = 1 eV on V)", "starting_structure": "a calculated one from the Alexandria database"}, "values": {"refractive_index_at_long_wavelengths": 1.45, "electronic_permittivity": 2.09, "refractive_index_at_589_nm": 1.45, "birefringence_at_long_wavelengths": 0.004, "birefringence_at_589_nm": 0.004, "abbe_number": 86, "onset_of_direct_absorption_at_1_per_μm_eV": 7.4, "onset_above_band_gap_eV": 3.69, "onset_of_direct_absorption_at_10_per_μm_eV": 7.64, "direct_absorption_at_589_nm_per_μm": 0, "efficiency_of_an_ideal_solar_cell_0.5_μm_thick_by_direct_absorption_percent": 0.1}, "ground_state": {"method": "r²SCAN+U", "program": "dft", "energy_above_hull_meV_per_atom": 0, "magnetic_order": "ferromagnetic", "kind_of_order_is_decided_in_this_method": false}, "notes_on_the_results": {"notes": ["Every transition is moved up by 1.83 eV, which makes the least direct gap 3.72 eV, as in HSE06. That is also its band gap, to within 0.02 eV.", "The transition across r²SCAN+U's least direct gap, at the zone-boundary point k = (−0.5, 0.5, 0.5), is forbidden or nearly so: its Kane energy 2|p|²/m is under 0.01 eV. No transition at that point up to 3.0 eV higher has a mean Kane energy of 1 eV.", "Direct absorption that is under 1 per μm, but can still matter in a thick piece, begins at the least direct gap of 3.72 eV.", "Some polarisation reaches 1 per μm at 7.37 eV, and at 7.60 eV all of them do, a spread of 0.23 eV. The first polarisation lies at 40° from c and the last at 43° from a, 89° apart. In between, the strongest absorption falls back to 0.36 per μm, at 7.54 eV.", "Up to 11 eV, the mean ε₂, smoothed by 0.1 eV, has peaks of 0.83 at 7.8 eV, 0.74 at 9.0 eV and 2.0 at 10.3 eV.", "The remaining notes are on the crystal's structure and ground state.", "The magnetic order is undecided, since the lowest states are too close to rank with confidence."]}, "run_times": {"this_property": ["HSE06 single point with band energies (10 atoms, 48 k-points, bands at 7 k-points, spin-polarised): 57 s on 16 vCPUs (Intel Xeon).", "r²SCAN+U single point with independent-particle optics (10 atoms, 210 k-points, 105-point k-mesh for the optics, 84 bands, k·p interpolation between the k-points, spin-polarised): 51 s on 16 vCPUs (Intel Xeon).", "r²SCAN+U single point with independent-particle optics (10 atoms, 210 k-points, 1 k-point for the optics, 22 empty bands, spin-polarised): 50 s on 16 vCPUs (Intel Xeon).", "Together these used 42 vCPU-minutes."]}}